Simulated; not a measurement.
{"formula": "Li2ZnSn", "space_group": "Fm-3m", "property": "plasma frequency and Fermi velocity", "method": {"name": "r²SCAN", "program": "The DFT code and BoltzTraP2 26.3.1", "known_error": "In our tests on 28 metals, its plasma frequencies missed the measured ones by 13% in the median and were mostly too high, most of all in the magnets Fe and FeSn, at 1.7 and 2.6 times the measured."}, "notes": ["BoltzTraP2 interpolated the bands from 120 irreducible k-points. The sums over the Fermi surface are at 300 K, without spin–orbit coupling. The plasma frequency is Drude's, unscreened. All electrons are taken to have one mean free path λ, which isn't calculated. Correlations that make electrons heavier are left out.", "The remaining notes are on the crystal's structure and ground state.", "A real form can lie above another if it is made at high pressure or temperature. DFT can also misrank two forms, as r²SCAN puts rutile above anatase, and hcp Co above bcc."], "caution": "The crystal's structure or ground state is in some doubt; see the notes after the results.", "structure": {"cell": {"a": 6.444}, "sites": [["Li", "8c", 0.25, 0.25, 0.25], ["Zn", "4a", 0, 0, 0], ["Sn", "4b", 0.5, 0.5, 0.5]], "relaxed_in": "r²SCAN", "starting_structure": "a calculated one from the Materials Project"}, "values": {"plasma_frequency_eV": 7.14, "rms_fermi_velocity_1e5_m_per_s": 10.9, "resistivity_times_mean_free_path_1e-16_ohm_m2": 10.8}, "ground_state": {"method": "r²SCAN", "program": "dft", "energy_above_hull_meV_per_atom": 112, "magnetic_order": "none"}, "notes_on_the_results": {"notes": ["On their own k-mesh, these sums have 0.28 states per eV and atom at the Fermi level.", "The remaining notes are on the crystal's structure and ground state.", "Another structure of this formula, one from the Materials Project in space group F-43m, lies 101 meV per atom below the crystal."]}, "run_times": {"this_property": ["r²SCAN single point with band energies, 3 runs (4 atoms, 9×9×9 k-mesh): from 6 s (bands at 47 k-points) to 7 s (bands at 320 k-points) on 4 vCPUs (AMD EPYC), summing to 20 s.", "BoltzTraP2, band interpolation and Boltzmann transport, 2 runs (4 atoms, 4 bands): 7 s (120 irreducible k-points) and 8 s (47 irreducible k-points) on 4 vCPUs (AMD EPYC).", "Together these used 2.3 vCPU-minutes."]}}